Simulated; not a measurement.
{"formula": "Mo3Te4", "space_group": "R-3", "property": "lattice thermal conductivity", "of": {"temperature_K": 600}, "method": {"name": "the phonons' Boltzmann equation with three-phonon, four-phonon and isotope scattering but none by electrons, and wave-like tunnelling between branches, on forces from r²SCAN", "program": "The DFT code, phono3py 4.13 and FourPhonon 1.3, with our own scripts for the force constants", "known_error": "In our test on six metals, against the lattice's part in published calculations that have the electrons' scattering, three came within 15% and three were about 2 to 4 times too high, and four carbides and nitrides that we checked for their high values were 4 to 9 times too high."}, "notes": ["The conductivity is a mean over directions, for the perfect lattice as it is at 0 K, whether or not that survives to this temperature.", "The force constants were fitted to the forces in 100 randomly displaced supercells, without the long-range forces of Born charges, which need a gap.", "In r²SCAN the crystal has no gap, or one of under 0.1 eV. Heat that electrons carry, which is most of a good metal's, is left out, and so is their scattering of phonons. In our test, InAs, InSb and black phosphorus, whose calculated gaps are under 0.1 eV, came within 13% of their measured conductivities. Cu, TiC and θ-TaN came within 15% of the lattice's part in published calculations that have that scattering, but W was 4 times as high. Al was about 2 to 3.5 times as high as published even without it. TiN, HfN, TaC and NbC, which were checked for their high values, were 4 to 9 times as high as published lattice parts.", "The strongest bonds set the cubic forces' share, which says little of a loosely held atom.", "The carriers' medians are weighted by the heat that each mode carries, and that of the free path needn't be the product of the other two. These medians follow whichever modes still carry the heat, so more scattering can raise them.", "Branches are counted from the lowest at each wavevector.", "The phonons' mesh has 735 wavevectors, and a listed mode's share of the heat is that of all its equivalent wavevectors together. The modes nearest Γ also stand for the longer waves that the mesh misses, so their shares, and those of the lowest frequencies, depend on the mesh.", "Tunnelling between branches is in the conductivity, and is left out of the shares of the heat and of the medians.", "The grains' walls are taken to scatter every phonon. The values by axis within one grain have the bulk crystal's tunnelling.", "An element's sites are numbered in the order in which the structure lists them.", "The heat capacity and the diffusivity too are the vibrations' alone.", "The supercells' electrons are smeared by 0.2 eV, which weakens any anomaly that comes from the Fermi surface.", "Wavevectors q are in the reciprocal axes of the conventional cell.", "The values leave out spin–orbit coupling."], "caution": "The crystal's structure or ground state is in some doubt; see the notes after the results.", "structure": {"cell": {"a": 10.367, "c": 11.922}, "sites": [["Mo", "18f", 0.0132, 0.155, 0.4049], ["Te", "6c", 0, 0, 0.2149], ["Te", "18f", 0.0091, 0.371, 0.2536]], "relaxed_in": "r²SCAN", "starting_structure": "a measured one from the Crystallography Open Database"}, "values": {"conductivity_W_per_m_K": 2.3, "conductivity_by_axis_W_per_m_K": {"a": 2.4, "b": 2.4, "c": 2.3}, "isotopically_pure_conductivity_W_per_m_K": 2.4, "conductivity_in_100_nm_grains_W_per_m_K": 1.4, "conductivity_by_axis_within_one_100_nm_grain_W_per_m_K": {"a": 1.4, "b": 1.4, "c": 1.4}, "frequency_below_which_heat_is_carried_in_100_nm_grains_cm-1": {"50%": 29, "90%": 54}, "percent_of_heat_by_the_lowest_three_branches_in_100_nm_grains": 91, "lattice_thermal_diffusivity_mm2_per_s": 1.5, "isochoric_heat_capacity_MJ_per_m3_K": 1.55, "heat_carriers": {"median_free_path_nm": 53, "median_speed_km_per_s": 2.2, "median_lifetime_ps": 25, "percent_of_heat_capacity_that_carries_half_the_heat": 0.63}, "frequency_below_which_heat_is_carried_cm-1": {"50%": 23, "90%": 46}, "percent_of_heat_by_frequency_cm-1": {"0 to 10": 8, "10 to 20": 33, "20 to 30": 26, "30 to 40": 18, "40 to 50": 8, "50 to 60": 4, "over 60": 4}, "percent_of_heat_by_branch": {"1": 38, "2": 35, "3": 22, "4": 1, "5": 1, "6": 1, "7 to 42": 3}, "modes_that_carry_the_most_heat": [{"branch": 2, "at": "q = (1/7, 0, 0)", "equivalent_wavevectors": 6, "frequency_cm-1": 10, "speed_km_per_s": 3.1, "lifetime_ps": 94, "percent_of_heat": 6.4}, {"branch": 1, "at": "q = (1/7, 0, 0)", "equivalent_wavevectors": 6, "frequency_cm-1": 7, "speed_km_per_s": 2.7, "lifetime_ps": 120, "percent_of_heat": 6.1}, {"branch": 3, "at": "q = (1/7, 0, 0)", "equivalent_wavevectors": 6, "frequency_cm-1": 16, "speed_km_per_s": 3.3, "lifetime_ps": 56, "percent_of_heat": 4.3}, {"branch": 2, "at": "q = (1/7, 0, 1/5)", "equivalent_wavevectors": 6, "frequency_cm-1": 11, "speed_km_per_s": 1.9, "lifetime_ps": 100, "percent_of_heat": 2.6}, {"branch": 2, "at": "q = (0, 1/7, 1/5)", "equivalent_wavevectors": 6, "frequency_cm-1": 17, "speed_km_per_s": 3.0, "lifetime_ps": 41, "percent_of_heat": 2.4}, {"branch": 3, "at": "q = (0, 1/7, 1/5)", "equivalent_wavevectors": 6, "frequency_cm-1": 22, "speed_km_per_s": 3.2, "lifetime_ps": 32, "percent_of_heat": 2.1}, {"branch": 1, "at": "q = (0, 1/7, 1/5)", "equivalent_wavevectors": 6, "frequency_cm-1": 10, "speed_km_per_s": 1.9, "lifetime_ps": 85, "percent_of_heat": 2.0}, {"branch": 3, "at": "q = (0, 0, 1/5)", "equivalent_wavevectors": 2, "frequency_cm-1": 15, "speed_km_per_s": 2.6, "lifetime_ps": 91, "percent_of_heat": 1.8}], "heat_capacity_weighted_anharmonic_linewidth_percent_of_frequency": 2.9, "cubic_forces_at_classical_thermal_displacements_percent_of_harmonic": 25, "four_phonon_percent_of_heat_carrying_phonons_scattering": 5, "tunnelling_percent_of_conductivity": 5}, "ground_state": {"method": "r²SCAN", "program": "dft", "energy_above_hull_meV_per_atom": 0, "magnetic_order": "none"}, "notes_on_the_results": {"notes": ["The conductivity would be 5% higher without four-phonon scattering, and unchanged in the relaxation-time approximation.", "Our own correction for the longest sound waves, which phono3py's mesh samples poorly, gives 13% of the conductivity.", "Tunnelling isn't calculated again for the mean values without four-phonon scattering, with one isotope of each element and in grains, but is held at 0.11 W/(m K).", "By the fitted force constants, the lowest optical mode at Γ is 62 cm⁻¹, with 86% of its kinetic energy on Te (85% on Te2) and 14% on Mo; and the lowest mode of the waves that double the cell, at q = (1/2, 0, 1/2), is 19 cm⁻¹, moving the atoms mostly perpendicular to c, with 64% of its kinetic energy on Te (46% on Te2 and 18% on Te1) and 36% on Mo. Under 40 cm⁻¹ the fit can be off by tens of cm⁻¹, and can hide a weak instability.", "A separate calculation of its harmonic spectrum, by frozen waves, found no imaginary mode at its own wavevectors.", "The remaining notes are on the crystal's structure and ground state.", "Its volume ends 6% larger than in the measured structure from which it began, which is beyond the usual error."]}, "run_times": {"this_property": ["Drawing of randomly displaced supercells: 2 s on 4 vCPUs (AMD EPYC).", "r²SCAN single point, 104 runs: from 25 s (42 atoms, 18 k-points) to 2.4 min (70 atoms, 36 k-points) on 16 vCPUs (AMD EPYC), summing to 92 min.", "phono3py and FourPhonon, phonon Boltzmann transport with three-phonon scattering and randomly sampled four-phonon processes, after a fit of force constants to given forces (14 atoms, 735 three-phonon q-points): 6.5 min on 16 vCPUs (AMD EPYC).", "Together these used 26 vCPU-hours."]}}